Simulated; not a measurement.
{"material": "amorphous SiO₂/largely crystalline HfO₂ with an oxide layer of 50% Ge and 50% Rb, at 3.6×10¹⁴ cations/cm²", "family": "thinner and thicker dipole layers between amorphous silica and largely crystalline hafnia", "design": {"dopant": "Rb", "codopant": "Ge", "share": 50, "cations": 4}, "added_cations_1e14_per_cm2": {"Ge": 1.81, "Rb": 1.81}, "method": "Learned potentials made this structure. NEP89 quenched the two films, and PET-MAD relaxed them, and then, with every mass set to 25 u, melted the middle of the stack at 5000 K, held it at 3200 K for 4.5 ps, cooled it to 1400 K in 9 ps and then to 100 K, and relaxed it. r²SCAN at 500 eV (PAW, Γ point, dipole correction) then relaxed it for up to 12 steps, towards 0.12 eV/Å. Atoms tagged 0 stayed where the potentials put them, and those tagged 2 moved as one body. The undoped stacks' and crystalline oxides' values were calculated beforehand in the DFT code, with the same PAW files. A threshold shift is the vacuum step of a blank, which is the same stack with a layer of HfO₂, less this stack's. The blank's layer has as many cations as this one. What HSE06 adds to the blank is taken from a blank with eight. No cell was tested for whether bonds still join the silica to the hafnia.", "check_against_measurements": "At this dose the method failed its check. With La, Al and Y, mean shifts from the blank were 0.165 V off, where predicting no shift gives 0.166, though the three came out in the measured order. From the stack with no layer, which wasn't the check's zero, they were 0.05 V off. The measured values were interpolated or scaled from other doses, and the other elements and quantities are unchecked at this one. No measured shift was compared for Ge. No measured shift was compared for Rb.", "limits": "There is no silicon channel, gate metal or fixed charge, and the layer was put at the interface by hand. The potentials have no explicit long-range electrostatics. PET-MAD's energies favour large dipoles more than r²SCAN's do, so it probably exaggerates differences between layers. The slab's free faces can set its gap. The melt's height is fixed by an assumed volume for each oxide, which the added thickness mostly repeats.", "note": "This is one small glass. Its step scatters from glass to glass by 0.6 to 1.2 V, depending on the layer, so only the mean of many is a prediction. A state's shares are as the DFT code divides it among the atoms, and another division would give other shares.", "zero_of_the_shifts": "The blank only adds HfO₂ to HfO₂, which should shift nothing, yet its vacuum step lies 0.21 ± 0.05 V from that of the stack with no layer, for an unknown cause. So the zero of these shifts is unsure by about that much, and those from the blank were mostly more negative than the measured ones.", "threshold_shift_of_all_cells_V": {"mean": -0.811, "standard_error": 0.086, "cells": 125, "mean_from_the_stack_with_no_layer": -0.596}, "r2SCAN": {"vacuum_step_hafnia_less_silica_eV": 0.683, "slab_gap_eV": 3.355, "highest_filled_state_shares": {"Si": 0.0, "O": 0.96, "Hf": 0.04, "Ge": 0.0, "Rb": 0.0}, "lowest_empty_state_shares": {"Si": 0.34, "O": 0.64, "Hf": 0.0, "Ge": 0.0, "Rb": 0.01}, "threshold_shift_V": -2.03, "largest_force_left_eV_per_angstrom": 0.112, "dopants": {"Ge": {"effective_coordination_number": 3.93, "oxygen_bond_angstrom": 1.742, "share_of_its_oxygens_on_Si": 0.38, "share_of_its_oxygens_on_Hf": 0.75}, "Rb": {"effective_coordination_number": 7.48, "oxygen_bond_angstrom": 3.099, "share_of_its_oxygens_on_Si": 0.71, "share_of_its_oxygens_on_Hf": 0.47}}, "Si_O_Si_bridges": 43, "oxygens_on_one_Si": 9, "O_O_bonds": 0}, "structure_from_the_learned_potentials": {"cell_angstrom": [10.5, 10.5, 28.0], "elements": "Si O Si O O Si Si O Si O O O O Si O Si O O O O Si O Si O O Si Si Si O O O O Si O O Si O O O Si O O O Si O Si O O O O O O O Si Si O O O O O O O Si Si Si O Si O O Si O O Hf Hf Hf Hf Hf O O O Hf Hf O Hf Hf O O O O O O Hf O O O O O O Hf Hf O Hf O O O O O O Hf O O O Hf O Hf O Hf Hf O O O O O Hf O Hf O O O O O Hf Hf O Hf Hf O O O O O O O O O O O Ge Rb O Rb O Ge", "tags": "111100101001000000000101111000010101001010100010101100110001111111110011222122222111221121121212111112121112121222121121221212121221122121112122111111111", "positions_angstrom": [[7.113, 4.762, 9.122], [8.401, 5.668, 18.056], [0.623, 8.268, 13.815], [0.387, 7.138, 14.96], [0.617, 8.298, 5.803], [5.634, 7.336, 8.483], [5.026, 3.09, 10.816], [6.863, 6.361, 8.933], [0.967, 5.862, 15.76], [8.092, 10.269, 7.879], [0.619, 5.64, 5.938], [5.03, 8.1, 9.824], [3.835, 1.949, 5.313], [0.667, 4.243, 6.769], [4.625, 6.351, 7.657], [8.202, 0.136, 6.285], [4.425, 3.103, 7.554], [7.179, 9.641, 5.473], [0.771, 4.534, 8.367], [8.822, 2.155, 8.513], [4.677, 1.736, 8.392], [5.845, 4.056, 9.804], [8.435, 2.931, 7.146], [2.524, 8.812, 9.743], [7.089, 4.736, 12.445], [3.127, 5.432, 11.322], [3.404, 9.713, 13.617], [1.352, 7.004, 6.399], [7.817, 1.752, 6.162], [5.42, 7.312, 5.311], [9.778, 3.491, 6.446], [7.862, 0.56, 10.473], [3.579, 0.453, 5.956], [8.61, 2.627, 11.956], [2.006, 3.444, 6.336], [3.733, 8.4, 10.822], [9.753, 10.49, 5.804], [1.272, 7.04, 8.032], [3.606, 6.963, 11.595], [5.799, 8.831, 5.877], [3.795, 9.568, 11.954], [2.869, 7.014, 5.85], [0.141, 7.474, 12.467], [7.788, 0.97, 8.928], [6.238, 1.427, 8.716], [0.658, 9.84, 6.3], [8.362, 4.6, 10.137], [2.009, 0.063, 5.746], [0.256, 6.28, 10.271], [0.725, 9.852, 7.91], [6.035, 2.148, 11.702], [7.694, 0.327, 12.968], [3.978, 0.544, 7.534], [3.627, 3.347, 6.158], [0.35, 5.999, 11.864], [0.646, 0.156, 10.517], [5.976, 8.555, 7.47], [4.214, 4.76, 5.559], [7.401, 4.099, 7.669], [1.758, 5.253, 12.186], [2.051, 4.924, 15.076], [4.104, 2.08, 9.894], [8.41, 4.229, 11.727], [1.284, 5.846, 9.116], [7.515, 1.424, 11.823], [4.08, 4.153, 11.637], [1.281, 9.804, 9.433], [9.718, 4.963, 12.35], [4.566, 9.791, 5.395], [4.319, 6.324, 6.055], [10.249, 9.628, 13.902], [2.725, 5.46, 9.74], [6.844, 4.324, 21.157], [9.431, 2.571, 22.256], [4.181, 9.573, 22.248], [0.023, 6.23, 18.534], [9.434, 9.571, 22.253], [8.284, 0.824, 22.681], [5.435, 6.072, 20.672], [2.713, 6.073, 20.868], [1.597, 4.324, 21.159], [6.103, 6.088, 18.432], [1.087, 2.022, 16.63], [0.321, 2.419, 18.419], [9.43, 6.07, 22.255], [5.475, 4.327, 22.632], [1.515, 7.863, 19.085], [0.941, 4.288, 18.972], [0.225, 7.826, 22.622], [1.437, 9.572, 16.93], [6.594, 4.268, 19.12], [1.598, 7.824, 21.152], [3.726, 2.064, 17.483], [8.283, 4.324, 22.683], [6.873, 7.874, 19.07], [0.224, 4.319, 22.629], [6.67, 9.681, 16.853], [1.434, 0.81, 19.054], [6.479, 5.132, 14.319], [2.613, 0.79, 16.497], [4.8, 4.291, 14.747], [6.846, 7.819, 21.153], [4.5, 7.582, 18.493], [2.71, 2.576, 20.872], [6.408, 0.839, 18.967], [3.935, 9.872, 17.448], [9.37, 0.614, 18.396], [0.186, 2.566, 20.674], [5.27, 2.808, 18.427], [7.965, 6.07, 20.862], [8.073, 4.389, 15.229], [5.432, 2.582, 20.672], [6.848, 0.824, 21.154], [2.71, 9.575, 20.86], [0.152, 9.595, 18.546], [5.474, 0.825, 22.62], [7.734, 1.047, 17.239], [5.602, 9.411, 18.546], [8.284, 7.817, 22.681], [8.981, 2.898, 17.576], [7.96, 2.576, 20.867], [3.034, 7.828, 22.679], [8.69, 0.819, 15.496], [4.181, 2.575, 22.258], [3.817, 7.309, 15.869], [1.595, 0.824, 21.154], [4.45, 4.729, 17.865], [3.034, 0.822, 22.679], [10.294, 5.09, 16.559], [0.183, 9.575, 20.668], [5.475, 7.824, 22.625], [2.868, 8.12, 17.486], [5.937, 8.166, 15.331], [3.034, 4.327, 22.689], [4.183, 6.074, 22.258], [3.819, 5.302, 16.066], [5.433, 9.57, 20.665], [4.793, 9.396, 14.338], [6.474, 2.527, 16.922], [6.142, 6.256, 16.359], [0.19, 6.069, 20.675], [9.669, 7.963, 18.119], [0.224, 0.819, 22.628], [7.957, 9.571, 20.871], [7.769, 8.602, 14.566], [2.186, 8.619, 13.727], [5.986, 6.923, 13.792], [8.586, 10.081, 14.333], [7.476, 8.021, 11.706], [2.846, 0.532, 14.424], [0.725, 2.308, 13.586], [1.703, 6.39, 17.134], [8.627, 4.437, 16.839]]}, "structure_after_r2SCAN": {"cell_angstrom": [10.5, 10.5, 28.0], "elements": "Si O Si O O Si Si O Si O O O O Si O Si O O O O Si O Si O O Si Si Si O O O O Si O O Si O O O Si O O O Si O Si O O O O O O O Si Si O O O O O O O Si Si Si O Si O O Si O O Hf Hf Hf Hf Hf O O O Hf Hf O Hf Hf O O O O O O Hf O O O O O O Hf Hf O Hf O O O O O O Hf O O O Hf O Hf O Hf Hf O O O O O Hf O Hf O O O O O Hf Hf O Hf Hf O O O O O O O O O O O Ge Rb O Rb O Ge", "tags": "111100101001000000000101111000010101001010100010101100110001111111110011222122222111221121121212111112121112121222121121221212121221122121112122111111111", "positions_angstrom": [[7.111, 4.758, 9.13], [8.394, 5.566, 18.015], [0.61, 8.24, 13.813], [0.404, 7.091, 14.942], [0.617, 8.298, 5.803], [5.634, 7.336, 8.483], [5.024, 3.085, 10.816], [6.863, 6.361, 8.933], [0.965, 5.796, 15.728], [8.092, 10.269, 7.879], [0.619, 5.64, 5.938], [5.02, 8.108, 9.805], [3.835, 1.949, 5.313], [0.667, 4.243, 6.769], [4.625, 6.351, 7.657], [8.202, 0.136, 6.285], [4.425, 3.103, 7.554], [7.179, 9.641, 5.473], [0.771, 4.534, 8.367], [8.822, 2.155, 8.513], [4.677, 1.736, 8.392], [5.836, 4.048, 9.788], [8.435, 2.931, 7.146], [2.511, 8.785, 9.751], [7.083, 4.723, 12.43], [3.13, 5.432, 11.325], [3.382, 9.689, 13.62], [1.352, 7.004, 6.399], [7.817, 1.752, 6.162], [5.42, 7.312, 5.311], [9.778, 3.491, 6.446], [7.856, 0.552, 10.464], [3.579, 0.453, 5.956], [8.601, 2.605, 11.943], [2.006, 3.444, 6.336], [3.734, 8.396, 10.827], [9.753, 10.49, 5.804], [1.272, 7.04, 8.032], [3.634, 6.953, 11.585], [5.799, 8.831, 5.877], [3.784, 9.57, 11.944], [2.869, 7.014, 5.85], [0.108, 7.452, 12.464], [7.788, 0.97, 8.928], [6.238, 1.427, 8.716], [0.658, 9.84, 6.3], [8.362, 4.574, 10.13], [2.009, 0.063, 5.746], [0.249, 6.27, 10.267], [0.725, 9.852, 7.91], [6.028, 2.128, 11.681], [7.673, 0.305, 12.96], [3.978, 0.544, 7.534], [3.627, 3.347, 6.158], [0.34, 5.986, 11.864], [0.467, -0.04, 10.542], [5.976, 8.555, 7.47], [4.214, 4.76, 5.559], [7.401, 4.099, 7.669], [1.758, 5.267, 12.176], [2.033, 4.851, 15.026], [4.098, 2.078, 9.885], [8.403, 4.206, 11.728], [1.283, 5.844, 9.122], [7.507, 1.403, 11.822], [4.079, 4.15, 11.623], [1.212, 9.708, 9.456], [9.722, 4.932, 12.334], [4.566, 9.791, 5.395], [4.319, 6.324, 6.055], [10.232, 9.59, 13.908], [2.724, 5.467, 9.739], [6.846, 4.23, 21.127], [9.433, 2.477, 22.226], [4.183, 9.479, 22.218], [0.019, 6.128, 18.512], [9.435, 9.476, 22.223], [8.286, 0.73, 22.651], [5.437, 5.978, 20.642], [2.715, 5.979, 20.838], [1.599, 4.23, 21.129], [6.119, 6.0, 18.403], [1.083, 1.959, 16.619], [0.308, 2.323, 18.412], [9.432, 5.976, 22.225], [5.477, 4.233, 22.602], [1.52, 7.766, 19.05], [0.927, 4.198, 18.925], [0.227, 7.732, 22.592], [1.431, 9.467, 16.898], [6.595, 4.181, 19.088], [1.6, 7.73, 21.122], [3.726, 2.011, 17.46], [8.285, 4.23, 22.653], [6.878, 7.788, 19.032], [0.226, 4.225, 22.599], [6.656, 9.604, 16.814], [1.453, 0.71, 18.995], [6.461, 5.096, 14.328], [2.598, 0.713, 16.544], [4.778, 4.245, 14.69], [6.848, 7.725, 21.123], [4.521, 7.486, 18.435], [2.712, 2.482, 20.842], [6.417, 0.755, 18.931], [3.924, 9.791, 17.471], [9.372, 0.513, 18.36], [0.188, 2.472, 20.643], [5.28, 2.725, 18.406], [7.967, 5.976, 20.832], [8.074, 4.295, 15.182], [5.434, 2.488, 20.642], [6.85, 0.73, 21.124], [2.712, 9.48, 20.83], [0.15, 9.486, 18.519], [5.476, 0.731, 22.59], [7.732, 0.969, 17.22], [5.612, 9.326, 18.527], [8.286, 7.723, 22.651], [8.992, 2.804, 17.531], [7.962, 2.481, 20.837], [3.036, 7.733, 22.649], [8.678, 0.791, 15.461], [4.183, 2.481, 22.228], [3.807, 7.233, 15.829], [1.597, 0.729, 21.124], [4.472, 4.648, 17.813], [3.036, 0.728, 22.649], [10.283, 5.02, 16.495], [0.185, 9.481, 20.638], [5.477, 7.73, 22.594], [2.872, 8.035, 17.47], [5.916, 8.104, 15.311], [3.036, 4.233, 22.659], [4.184, 5.98, 22.228], [3.801, 5.224, 16.038], [5.435, 9.475, 20.635], [4.77, 9.336, 14.319], [6.48, 2.451, 16.896], [6.139, 6.175, 16.295], [0.192, 5.975, 20.645], [9.682, 7.86, 18.062], [0.226, 0.725, 22.597], [7.959, 9.477, 20.841], [7.747, 8.56, 14.527], [2.168, 8.588, 13.673], [5.992, 6.884, 13.755], [8.565, 10.038, 14.319], [7.501, 7.978, 11.732], [2.825, 0.485, 14.447], [0.534, 2.396, 13.913], [1.718, 6.288, 17.1], [8.632, 4.341, 16.796]]}, "run_times": ["melt and quench of 2 cells with the learned potential PET-MAD, 64 runs (153 atoms): 1,929 to 5,661 s each on 4 vCPUs (AMD EPYC, Intel Xeon).", "r²SCAN relaxation, 128 runs (153 atoms): 96 to 841 s each on 16 vCPUs (AMD EPYC, Intel Xeon).", "HSE06 single point, 4 runs (153 atoms): 446 to 728 s each on 16 vCPUs (AMD EPYC, Intel Xeon)."]}